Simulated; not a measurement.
{"material": "amorphous Si₀.₉Ta₀.₁O₁.₂₅N₀.₅₃ on 4H-SiC", "family": "amorphous insulators on GaN and silicon carbide", "design": {"channel": "4H-SiC", "host": "Si", "guest": "Ta", "share": 0.1, "nitrogen": 0.3}, "what": "band alignment of amorphous Si₀.₉Ta₀.₁O₁.₂₅N₀.₅₃ on 4H-SiC(0001)", "method": "The line-up is the mean of 10 stacks in r²SCAN, and the insulator's edges are the median of 6 vibrating cells in dielectric-dependent PBE0. All were quenched with the learned potential PET-MAD. The channel's edges are HSE06's, with spin–orbit coupling. The code is our DFT code, but for the channel's lattice and spin–orbit shift and the permittivity, which are VASP's. The interfaces are abrupt, with no interlayer. A stack has a gap if r²SCAN gives it over 0.3 eV at its one k-point. The others are averaged in, and the barriers are unsound if they are the majority. The optical permittivity is from r²SCAN in VASP.", "check_against_measurements": {"summary": "Barriers for holes were compared with 18 photoemission values from three groups, mostly of simple oxides on GaN. A change of insulator within one group's values was 0.63 eV off, against 1.03 eV for predicting no change, but among the metal oxides alone it was hardly better than predicting no change. Barriers for electrons failed the same check (1.6 eV off, no better than no change), and oxynitrides, the interface's own dipole and the other properties are unchecked.", "properties": {"barrier for holes": {"bar": "missed, with an error in a change of 0.63 eV, where 0.5 was allowed and predicting no change gives 1.03", "least_change_taken_as_resolved": "0.65 eV"}}, "failed": {"barrier for electrons": "an error in a change of 1.63 eV, against a bar of 0.50 and 1.60 for predicting no change"}}, "known_limit": "Against 12 measured cases on GaN and SiC, ten of this method's conduction edges were within about 0.8 eV, as often high as low. MgO's was about 3 eV too low, and that of an oxide of Al and Ti 1.5 eV too high. So a change in the barrier for electrons between insulators was no better than predicting none.", "caveats": ["By our own rule, a cell is partly crystallised if its cations' strongest Bragg peak is over half a perfect crystal's. Glassy ones have 0.15 to 0.4 of it, and some lie between.", "The hybrid's gaps of these glasses can miss those of real films by about 2 eV either way. Silica's is 9.9 eV against a measured 8.9 (Afanas'ev and Stesmans, 2000), and MgO's barriers on GaN are 2.3 eV for holes and 0.1 for electrons, against a measured 1.2 and 2.8 (Supardan and colleagues, 2019)."], "against_photoemission": "This very pair wasn't compared. In the check's SiO₂ on 4H-SiC, the insulator's conduction edge over the channel's valence edge is 0.13 eV above one group's measured value, and the barrier for holes is 0.88 eV above one group's measured value. Nitrogen moves the valence edge, and this design may miss by another amount.", "percent_of_stacks_with_a_gap": 60.0, "channel_gap_ev": 3.137, "values": {"electron_barrier_ev": 2.23, "hole_barrier_ev": 1.155, "insulator_gap_ev": 6.522, "density_g_cm3": 3.017, "optical_permittivity": 2.772}, "standard_errors_of_sampling": {"electron_barrier_ev": 0.216, "hole_barrier_ev": 0.204, "insulator_gap_ev": 0.199, "density_g_cm3": 0.036, "optical_permittivity": 0.038}, "partly_crystallised_but_counted_with_the_rest": {"stacks": "0 of 10", "cells_of_the_glass": "0 of 6"}, "definitions": "The barrier for holes is the channel's valence edge less the insulator's, and that for electrons is the insulator's conduction edge less the channel's. By our own rule, the glass's valence edge passes over one filled level for every 20 anions, which in oxides usually puts it 0.2 to 0.7 eV under the highest, and with nitrogen can put it further. Its conduction edge passes over up to as many empty levels that are spread over fewer than ten atoms.", "run_times": ["r²SCAN and HSE06 on the channel's crystal in our DFT code (8 atoms): 8 s on 16 vCPUs (Intel Xeon).", "melt, quench and vibrations of the glass with PET-MAD, 6 runs (114 atoms): 1,003 to 2,229 s each on 4 vCPUs (AMD EPYC, Intel Xeon).", "r²SCAN relaxation of the glass in our DFT code, 6 runs (114 atoms): 125 to 352 s each on 16 vCPUs (AMD EPYC).", "levels of the glass in our DFT code, once with HSE06 and twice with dielectric-dependent PBE0, 6 runs (114 atoms): 180 to 346 s each on 16 vCPUs (AMD EPYC, Intel Xeon).", "melt and quench of the insulator on the channel with PET-MAD, 10 runs (290 atoms): 556 to 3,292 s each on 16 vCPUs (AMD EPYC, Intel Xeon).", "r²SCAN relaxation of the stack in our DFT code, 10 runs (386 atoms): 149 to 502 s each on 16 vCPUs (AMD EPYC, Intel Xeon)."]}